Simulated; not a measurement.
{"formula": "C10H20Cl2N2O2Si2", "space_group": "P2_1/c", "property": "refractive index and optical absorption", "method": {"name": "r²SCAN+rVV10 by independent particles, moved to HSE06's gap, without excitons, local fields, phonons or spin–orbit coupling", "program": "dft", "known_error": "In our tests on three crystals of molecules or rare-gas atoms the refractive index was 6 to 9% too high, partly because their relaxed cells are denser than the measured ones."}, "notes": ["Local fields, which are strong in a molecule or a molecular ion, would lower the index most along its bonds, and can halve the birefringence, though they hardly changed a carbonate's.", "The onsets rest on HSE06's gap, which is too narrow in such crystals, and leave out excitons, which lower a real edge and so take back much of that error, or reverse it. In our two tests, that gap lay 0.3 and 0.4 eV above the measured edge of absorption.", "Coordinates of k are in the reciprocal axes of the conventional cell.", "The remaining notes are on the crystal's structure and ground state.", "In a crystal of molecules, the gap in r²SCAN+rVV10 was typically 35 to 45% narrower than by G₀W₀ in our tests."], "structure": {"cell": {"a": 7.044, "b": 9.097, "c": 11.717, "beta": 102.63}, "sites": [["N", "4e", 0.007, 0.1436, 0.0406], ["H", "4e", -0.0089, 0.129, 0.5173], ["H", "4e", 0.0995, 0.695, 0.8631], ["H", "4e", 0.2028, 0.6672, 0.6146], ["H", "4e", 0.1981, 0.2118, 0.3705], ["H", "4e", 0.2908, 0.603, 0.4937], ["H", "4e", 0.3562, 0.1343, 0.9045], ["H", "4e", 0.4448, 0.1948, 0.3646], ["H", "4e", 0.4163, 0.0559, 0.5468], ["H", "4e", 0.4452, 0.7112, 0.8927], ["H", "4e", 0.4336, 0.5444, 0.8119], ["Si", "4e", 0.2648, 0.1771, 0.6907], ["C", "4e", 0.0169, 0.2082, 0.5893], ["C", "4e", 0.1604, 0.06, 0.0788], ["C", "4e", 0.1692, 0.5947, 0.538], ["C", "4e", 0.3209, 0.2301, 0.8481], ["C", "4e", 0.4714, 0.1173, 0.6271], ["O", "4e", 0.3051, 0.1118, 0.1498], ["Cl", "4e", 0.1655, 0.5582, 0.2219]], "relaxed_in": "r²SCAN+rVV10", "starting_structure": "a measured one from the Crystallography Open Database"}, "values": {"refractive_index_at_long_wavelengths": 1.66, "electronic_permittivity": 2.74, "refractive_index_at_589_nm": 1.67, "refractive_index_at_589_nm_by_polarisation": {"at 22° from c": 1.6, "along b": 1.7, "at 34° from a": 1.72}, "birefringence_at_long_wavelengths": 0.103, "birefringence_at_589_nm": 0.112, "abbe_number": 49, "onset_of_direct_absorption_at_1_per_μm_eV": 5.97, "onset_above_band_gap_eV": 0.04, "onset_of_direct_absorption_at_10_per_μm_eV": 6.04, "direct_absorption_at_589_nm_per_μm": 0, "efficiency_of_an_ideal_solar_cell_0.5_μm_thick_by_direct_absorption_percent": 0.0}, "ground_state": {"method": "r²SCAN+rVV10", "program": "dft", "energy_above_hull_meV_per_atom": 230, "magnetic_order": "none"}, "notes_on_the_results": {"notes": ["Every transition is moved up by 1.05 eV, which makes the least direct gap 5.97 eV, as in HSE06. The band gap in HSE06 is 5.93 eV, and without phonons nothing is absorbed between the two.", "The transition across r²SCAN+rVV10's least direct gap, at a point near k = (0, 0.27, 0), is weak: its Kane energy 2|p|²/m is 0.35 eV, as a mean over polarisations. The first transition at that point whose mean Kane energy is 1 eV or more lies 0.62 eV higher. But absorption is strong just above that gap, so the transition across the least direct gap doesn't describe the edge.", "Some polarisation reaches 1 per μm at 5.97 eV, and at 6.19 eV all of them do, a spread of 0.23 eV. The first polarisation lies at 37° from a and the last at 24° from c, 89° apart.", "Up to 13 eV, the mean ε₂, smoothed by 0.1 eV, has peaks of 1.5 at 6.6 eV, 2.9 at 9.3 eV and 3.8 at 11.6 eV."]}, "run_times": {"this_property": ["HSE06 single point with band energies (76 atoms, 12 k-points, bands at 7 k-points): 60 s on 32 vCPUs (Intel Xeon).", "r²SCAN+rVV10 single point with independent-particle optics (76 atoms, 24 k-points, 12-point k-mesh for the optics, 284 bands, k·p interpolation between the k-points): 34 s on 16 vCPUs (AMD EPYC).", "r²SCAN+rVV10 single point with independent-particle optics (76 atoms, 24 k-points, 1 k-point for the optics, 122 empty bands): 20 s on 16 vCPUs (AMD EPYC).", "Together these used 46 vCPU-minutes."]}}